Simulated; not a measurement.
{"formula": "Tl2ZnGeSe4", "space_group": "I-42m", "property": "Bader charges", "method": {"name": "r²SCAN+rVV10, with Bader's analysis of the density", "program": "our DFT code", "known_error": "In our tests on over 100 crystals, our DFT code's and VASP's mean charges of an element differed by 0.01 e in the median, and by about 0.3 e at most, in perchlorates, where our DFT code's match a calculation with all the electrons."}, "notes": ["A Bader charge is not an oxidation state: in a salt it's usually smaller, and in an alloy it also counts how the atoms share the space.", "Our own script averages the atoms' charges, and gives any maximum of the density on a bond between two like atoms of a non-metal or metalloid to those atoms.", "The values leave out spin–orbit coupling.", "The remaining notes are on the crystal's structure and ground state.", "Without spin–orbit coupling, a narrow gap in r²SCAN+rVV10 of a compound of Sb, Te, Hg or Tl can be too wide as well as too narrow.", "With spin–orbit coupling a gap in r²SCAN+rVV10 is usually too narrow, so it needn't be nearer the real one than the gap without."], "values": {"mean_charges_e": {"Tl": 0.57, "Zn": 0.82, "Ge": 1.02, "Se": -0.75}, "mean_basin_volumes_Å3": {"Tl": 26.8, "Zn": 14.5, "Ge": 15.3, "Se": 30.8}}, "structure": {"cell": {"a": 8.005, "c": 6.439}, "sites": [["Tl", "4c", 0, 0.5, 0], ["Zn", "2a", 0, 0, 0], ["Ge", "2b", 0, 0, 0.5], ["Se", "8i", 0.1615, 0.1615, 0.2633]], "relaxed_in": "r²SCAN+rVV10", "starting_structure": "a calculated one, made by putting other elements into a structure from the Materials Project or the Crystallography Open Database and relaxing it with the learned potential PET-OMat"}, "ground_state": {"method": "r²SCAN+rVV10", "program": "our DFT code", "energy_above_hull_meV_per_atom": 0, "magnetic_order": "none"}, "run_times": {"this_property": ["Our DFT code, r²SCAN+rVV10 single point with Bader charges (8 atoms, 192 k-points): 33 s on 4 vCPUs (Intel Xeon)."]}}